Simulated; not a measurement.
{"formula": "GdCo3", "space_group": "R-3m", "property": "Bader charges", "method": {"name": "r²SCAN, with Bader's analysis of the density", "program": "our DFT code", "known_error": "In our tests on over 100 crystals, our DFT code's and VASP's mean charges of an element differed by 0.01 e in the median, and by about 0.3 e at most, in perchlorates, where our DFT code's match a calculation with all the electrons."}, "notes": ["Sites are numbered by element in the order of the structure's list, and are given only where an element's atoms differ by 0.05 e or more.", "A Bader charge is not an oxidation state: in a salt it's usually smaller, and in an alloy it also counts how the atoms share the space.", "Our own script averages the atoms' charges, and gives any maximum of the density on a bond between two like atoms of a non-metal or metalloid to those atoms.", "Electrons between the atoms, as in an electride, count as an atom's unless the density has a maximum there.", "The remaining notes are on the crystal's structure and ground state.", "r²SCAN can give a metal moments that are too large, or that the real one lacks, and can choose the wrong order."], "caution": "The crystal's structure or ground state is in some doubt; see the notes after the results.", "structure": {"cell": {"a": 5.06, "c": 24.136}, "sites": [["Gd", "3a", 0, 0, 0], ["Gd", "6c", 0, 0, 0.1419], ["Co", "3b", 0, 0, 0.5], ["Co", "6c", 0, 0, 0.3271], ["Co", "18h", 0.1745, 0.8255, 0.2534]], "relaxed_in": "r²SCAN", "starting_structure": "a calculated one from the Open Quantum Materials Database"}, "values": {"mean_charges_e": {"Gd": 1.33, "Co": -0.44}, "charges_of_unlike_sites_e": {"Gd1": 1.47, "Gd2": 1.27, "Co1": -0.59, "Co2": -0.3, "Co3": -0.47}, "mean_basin_volumes_Å3": {"Gd": 16.5, "Co": 14.3}}, "ground_state": {"method": "r²SCAN", "program": "our DFT code", "energy_above_hull_meV_per_atom": 0, "magnetic_order": "ferrimagnetic"}, "notes_on_the_results": {"notes": ["The remaining notes are on the crystal's structure and ground state.", "Learned potentials relaxed some other structures of this formula and put them higher, and DFT didn't calculate them, so one may still be lower."]}, "run_times": {"this_property": ["Our DFT code, r²SCAN single point with Bader charges (12 atoms, 500 k-points, spin-polarised): 56 s on 16 vCPUs (AMD EPYC)."]}}